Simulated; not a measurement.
{"formula": "GaPSe4", "space_group": "I-4", "property": "relaxed structure and formation energy", "method": {"name": "r²SCAN+rVV10", "program": "dft"}, "notes": ["A learned potential took the relaxation's first steps, and DFT finished it. No distortion of lower symmetry was looked for, except any that an order of spins or orbitals brings, so the crystal may be unstable against one.", "The hull is built from a list of measured and predicted phases of these elements, in the same method. Most of those were relaxed by a learned potential and then loosely by DFT, which in a few left the potential's cell as it was.", "The gap in r²SCAN+rVV10 is typically 20 to 30% too narrow, by our tests."], "structure": {"cell": {"a": 5.757, "c": 9.322}, "sites": [["Ga", "2a", 0, 0, 0], ["P", "2c", 0, 0.5, 0.25], ["Se", "8g", 0.2216, 0.2583, 0.3746]], "relaxed_in": "r²SCAN+rVV10", "before_relaxation": {"source": "a calculated one from the Open Quantum Materials Database", "space_group": "I-4", "cell": {"a": 5.88, "c": 9.431}, "sites": [["Ga", "2a", 0, 0, 0], ["P", "2c", 0, 0.5, 0.25], ["Se", "8g", 0.2191, 0.2613, 0.3751]]}}, "values": {"formation_energy_eV_per_atom": -0.354, "energy_above_hull_meV_per_atom": 0, "cohesive_energy_eV_per_atom": 3.25, "band_gap_eV": 1.64, "gap_is_direct": false, "least_direct_gap_eV": 2.18, "density_g_per_cm3": 4.48, "volume_Å3_per_atom": 25.75, "magnetic_order": "none", "dimensions_of_bonding": 3, "is_polar": false, "nearest_neighbours_Å": {"P–Se": 2.22, "Ga–Se": 2.42}, "neighbours": {"Ga": "4 Se at 2.42 Å [GaSe₄ tetrahedron, angles 103 to 122°]", "P": "4 Se at 2.22 Å", "Se": "1 P at 2.22 Å and 1 Ga at 2.42 Å (P–Se–Ga 106°)"}, "lowest_mixture_of_other_formulas": [{"formula": "Ga2Se3", "space_group": "Cc", "share_of_atoms": 0.417, "formation_energy_eV_per_atom": -0.694, "structure_is_from": "the Materials Project"}, {"formula": "P2Se7", "space_group": "P-1", "share_of_atoms": 0.375, "formation_energy_eV_per_atom": -0.041, "structure_is_by_analogy": true}, {"formula": "P2Se3", "space_group": "P2_1/c", "share_of_atoms": 0.208, "formation_energy_eV_per_atom": -0.069, "structure_is_by_analogy": true}], "energy_above_that_mixture_meV_per_atom": -35}, "notes_on_the_results": {"notes": ["Through its 4 Se, Ga shares corners with 4 P. Through its 4 Se, P shares corners with 4 Ga.", "The formation energy is relative to α-Ga, black P (measured enthalpies usually start from red P or else from white P, which lies higher) and trigonal Se.", "Another structure of this formula, one built by analogy with a form of GaPS₄, in space group P2_1/c, lies 7 meV per atom above the crystal.", "No moments survive from a start with parallel spins.", "The band gap is indirect, from the zone-boundary point k = (0.5, 0.5, 0) to the zone-boundary point k = (0, 0, 1). The least direct gap lies at the zone-boundary point k = (0, 0, 1). Here k is in the reciprocal axes of the conventional cell."], "on_the_method": {"known_error": "On compounds with a large volume per atom in our tests, it missed measured formation enthalpies by 0.06 eV per atom and volumes by 1.7% on average. Its competing phases and elements may have used any of our builds. Put on one zero, their energies agreed within 0.13 meV per atom in nine of ten, but about one magnetic run in fifty ended in another state."}}, "run_times": {"relaxation_and_ground_state": ["The learned potential PET-MAD, first guess at the structure, which DFT may not use (6 atoms): 13 s on 4 vCPUs (AMD EPYC).", "r²SCAN+rVV10 single point, 2 runs (6 atoms): 12 s (4×4×4 k-mesh, spin-polarised) and 14 s (245 k-points) on 4 vCPUs (AMD EPYC).", "r²SCAN+rVV10 relaxation (6 atoms, 4×4×4 k-mesh, 7 steps): 12 s on 4 vCPUs (AMD EPYC).", "r²SCAN+rVV10 single point with band energies, 2 runs (6 atoms, 4×4×4 k-mesh): 9 s (bands at 21 k-points) and 16 s (bands at 64 k-points) on 4 vCPUs (AMD EPYC).", "Together these used 5.1 vCPU-minutes."]}}